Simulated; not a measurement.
{"formula": "SrTiF5", "space_group": "C2/c", "property": "Bader charges", "method": {"name": "r²SCAN+U (U = 1.4 eV on Ti), with Bader's analysis of the density", "program": "our DFT code", "known_error": "In our tests on over 100 crystals, our DFT code's and VASP's mean charges of an element differed by 0.01 e in the median, and by about 0.3 e at most, in perchlorates, where our DFT code's match a calculation with all the electrons."}, "notes": ["A Bader charge is not an oxidation state: in a salt it's usually smaller, and in an alloy it also counts how the atoms share the space.", "Our own script averages the atoms' charges, and gives any maximum of the density on a bond between two like atoms of a non-metal or metalloid to those atoms.", "The remaining notes are on the crystal's structure and ground state.", "In our tests on five chlorides and bromides, the gap in r²SCAN with a U was up to 1.5 eV too narrow. We have tested no fluoride, whose gap may be several eV too narrow.", "r²SCAN+U can choose the wrong magnetic order, or give one to a crystal that really has none.", "A U can give moments to a compound with one d electron that really has none, as it does the metal SrVO₃, and VO₂, whose ions really pair."], "caution": "The crystal's structure or ground state is in some doubt; see the notes after the results.", "structure": {"cell": {"a": 6.808, "b": 7.237, "c": 7.594, "beta": 96.72}, "sites": [["Sr", "4e", 0, 0.485, 0.25], ["Ti", "4a", 0, 0, 0], ["F", "4e", 0, 0.1229, 0.25], ["F", "8f", 0.1125, 0.2128, 0.6177], ["F", "8f", 0.2172, 0.4321, 0.0176]], "relaxed_in": "r²SCAN+U (U = 1.4 eV on Ti)", "starting_structure": "a calculated one from the Alexandria database"}, "values": {"mean_charges_e": {"Sr": 1.75, "Ti": 2.21, "F": -0.79}, "mean_basin_volumes_Å3": {"Sr": 16.5, "Ti": 8.2, "F": 13.6}}, "ground_state": {"method": "r²SCAN+U", "program": "our DFT code", "energy_above_hull_meV_per_atom": 31, "magnetic_order": "antiferromagnetic", "kind_of_order_is_decided_in_this_method": false}, "notes_on_the_results": {"notes": ["The remaining notes are on the crystal's structure and ground state.", "Another structure of this formula, one from the Materials Project in space group P2_1/c, lies 26 meV per atom below the crystal.", "The magnetic order is undecided, since the lowest states are too close to rank with confidence.", "The gap depends on the order: in r²SCAN+U and on the same k-points, another state, with a net moment of 1.0 μB per formula unit, has a gap that is 0.13 eV narrower."]}, "run_times": {"this_property": ["Our DFT code, r²SCAN+U single point with Bader charges (14 atoms, 216 k-points, spin-polarised): 41 s on 16 vCPUs (AMD EPYC)."]}}